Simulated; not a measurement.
{"property": "adsorption energy beyond DFT", "adsorbate": "SiMe3Cl", "adsorbate_name": "chlorotrimethylsilane", "adsorbate_formula": "C3H9ClSi", "surface": "bare cubic TaN(100), distorted", "series": ["Adsorption of trimethylsilyl compounds, Me3SiX, on bare cubic TaN(100), distorted, changing the group X", "Adsorption of the methylchlorosilanes on bare cubic TaN(100), distorted, changing the number of Cl", "Adsorption of SiMe3Cl on the bare (100) faces of cubic nitrides and carbides, changing the compound"], "definition": "The energy of the slab with one adsorbate, less those of the relaxed clean slab and the free adsorbate, so that a negative one means binding. It has no zero-point, thermal or spin–orbit term.", "slab": "The slab was cut from the bulk crystal, with 3 atomic layers. The lowest is held at the bulk's places. The best arrangements from annealing with the learned potential PET-MAD-S were at most 0.01 eV lower in DFT. Its cell has 48 Ta and 48 N, and one adsorbate on one side, which is 0.65 per nm².", "structures": "A value beyond DFT is from single points on r²SCAN+rVV10's lattice and structures, and not at its own minimum. The structure with the adsorbate is the lowest found in which it stays whole, from poses that learned potentials proposed. Its Cl is bonded to 1 Ta of the surface.", "methods": {"RPA": "Exact exchange and the RPA's correlation on PBEsol's orbitals, with PAW, cutoffs of 570 eV for the orbitals and 200 eV for the response, and the DFT code's own corrections for that cutoff and for the mesh. It takes the whole slab, without spin, in a cell 24 Å high, with a shifted 2×2 mesh, and the free adsorbate in a box. The slab has Fermi–Dirac smearing of 0.1 eV.", "the functionals": "Plane-wave PAW DFT, with a dipole correction and Gaussian smearing of 0.2 eV, extrapolated to none. r²SCAN+rVV10 relaxed the slabs at a cutoff of 570 eV with a Γ-centred 3×3 mesh. rev-vdW-DF2 and vdW-DF2 each relaxed the lowest structure and its references again, with no search of its own (so a looser form may be lower in it) and with the slab scaled to its own lattice, at 510 eV (570 for vdW-DF2). The free adsorbate is in a box, at Γ with 0.01 eV of smearing, relaxed from a conformer that the learned potential OrbMol chose. The DFT code's cutoffs are the middle of a smooth edge, and its single points have its search for lower electronic states. The slab's runs have no spin."}, "known_errors": {"beyond DFT": "This sort of face and adsorbate is unchecked against measurements. In tests of convergence alone, a finer mesh or a higher response cutoff moved the RPA by 0.01 eV (1%) on average.", "the functionals": "Against 5 measured energies of small molecules on RuO₂, IrO₂ and TiN, r²SCAN+rVV10 failed our check. It missed them by 0.47 eV on average (41% of their mean), mostly binding too strongly. The other methods' errors in the energies were 31% in rev-vdW-DF2, 17% in vdW-DF2 and 36% in RPBE. None of those adsorbates had Cl or Si. Against the RPA on its own structures, on Cu, Ru, Mo and TiN, r²SCAN+rVV10 bound molecules more strongly by 0.42 eV on average (44%, in 38 cases), and atoms and radicals by 0.45 eV (12%, in 17). rev-vdW-DF2 did so by 21% and 13%. In 70 random cases, two searches that were at least as thorough as this one differed by over 0.05 eV in five (by up to 1.2 eV, or about 50%), and in a sixth only one of them found a minimum with the molecule whole. So a lower structure is missed in a few per cent or more. In 25 cases, 1.3 to 2 times the area moved the energy by 0.02 eV on average (1%), and 0.19 at most. On ten metallic faces two more held layers moved CO's and O's energies by 0.06 eV on average (2%), and by 0.13 at most. "}, "notes": ["Real cubic TaN has vacancies. This perfect, thin slab distorts, which lifts one top N in four and lowers the energy by about 0.17 eV for each top Ta. That pattern is this cell's, not a measured one, and an adsorbate can change it.", "The energies here count from a higher, metastable form.", "In r²SCAN+rVV10 the search also met a lower product of a reaction, so the whole adsorbate is at best metastable."], "adsorption_energy_eV": {"RPA": -0.59, "r²SCAN+rVV10": -0.83, "rev-vdW-DF2": -0.66, "vdW-DF2": -0.55}, "agreement": "All the methods agree on the sign.", "structure": {"about": "In Å, from the slab's nearest atom, with z along the outward normal.", "cell_ang": [[12.409, 0.0, 0.0], [0.0, 12.409, 0.0], [0.0, 0.0, 26.0]], "adsorbate": ["Si -1.05 -1.75 3.87", "C -0.39 -0.14 3.23", "H -0.46 0.64 4.00", "H 0.66 -0.22 2.94", "H -0.98 0.22 2.38", "C -0.47 -2.08 5.60", "H -0.90 -1.35 6.28", "H -0.78 -3.07 5.94", "H 0.61 -2.02 5.67", "C -2.88 -1.92 3.69", "H -3.23 -2.91 3.96", "H -3.39 -1.19 4.34", "H -3.21 -1.71 2.66", "Cl -0.16 -3.34 2.76"], "nearest_atoms_of_the_slab": ["Ta 0.00 0.00 0.00", "N -1.62 1.58 0.18", "Ta -0.02 -3.06 0.05", "N 1.43 -1.51 0.57", "N -4.79 -1.53 0.33", "N -1.69 -1.53 0.15", "Ta -3.34 -3.18 0.01", "Ta -3.34 0.12 0.02", "N 1.50 -4.65 0.34", "N 1.49 1.58 0.36", "N -1.63 -4.65 0.15", "Ta 2.91 -0.08 0.03", "N -4.74 -4.64 0.74"]}, "run_times": ["the RPA on PBEsol's orbitals, in the DFT code, 2 runs (96 to 110 atoms): 687 to 4,768 s each on one H200.", "the RPA on PBEsol's orbitals, for the free adsorbate, in the DFT code (14 atoms): 30 s on one H200."]}